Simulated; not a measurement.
{"material": "amorphous Hf₆₆Al₂₃Mg₁₁ oxide", "nominal_atomic_percent": {"Al": 8.29, "Hf": 23.78, "Mg": 3.96, "O": 63.96}, "how_its_cells_were_made": "The learned potential PET-MAD-S 1.6 cooled 6 melts of about 98 atoms (starting temperature 4000 to 4500 K) at 89 to 99 K/ps, with its pressure corrected to DFT's, to 45% of their starting temperature, and then to 300 K in a few ps. VASP, in r²SCAN+rVV10 without spin, then relaxed each glass's atoms and volume at 0 K. Springs kept the hot anions from pairing. So fast a quench leaves more disorder than a real glass has, and the composition may really crystallise or unmix.", "cell": "Number 1 of 6. One cell's values scatter about the glass's.", "atoms_in_the_cell": {"Al": 8, "Hf": 24, "Mg": 4, "O": 64}, "structure": {"method": "A learned potential's quench, last relaxed in r²SCAN+rVV10 by our DFT code.", "cubic_cell_side_angstrom": 10.488, "positions_angstrom": {"Al": [[9.56, 1.0, 2.82], [7.26, 7.51, 3.32], [4.88, 8.05, 4.68], [7.16, 0.23, 4.05], [2.12, 5.31, 8.88], [7.19, 4.33, 6.84], [0.18, 2.97, 4.8], [5.25, 5.37, 5.26]], "Hf": [[4.82, 0.19, 6.47], [2.74, 5.34, 3.91], [3.84, 3.27, 1.62], [6.52, 8.41, 10.15], [9.63, 8.79, 8.4], [5.08, 5.53, 8.96], [0.41, 3.19, 1.18], [1.3, 0.52, 7.25], [1.24, 6.31, 1.48], [8.56, 6.2, 0.74], [3.12, 1.2, 9.76], [0.39, 9.48, 1.06], [6.4, 1.08, 1.2], [10.1, 5.95, 5.13], [5.25, 6.16, 1.63], [2.47, 3.38, 6.72], [3.78, 8.93, 1.82], [9.76, 4.12, 8.35], [2.35, 0.61, 3.94], [6.96, 7.47, 6.95], [2.68, 8.54, 9.16], [6.33, 1.87, 8.8], [9.58, 9.02, 4.79], [7.74, 3.87, 3.27]], "Mg": [[5.04, 2.72, 4.33], [8.59, 1.23, 6.61], [2.22, 8.39, 5.7], [9.44, 1.1, 9.88]], "O": [[3.06, 1.39, 5.87], [8.95, 7.1, 4.04], [3.16, 6.75, 2.31], [2.3, 2.39, 0.66], [5.83, 5.65, 6.95], [5.35, 7.82, 2.98], [10.1, 7.5, 1.08], [9.29, 4.04, 4.64], [3.45, 4.27, 8.25], [8.48, 5.68, 6.69], [4.74, 7.73, 0.44], [8.0, 7.75, 8.89], [6.39, 10.34, 9.97], [5.6, 7.59, 8.48], [0.67, 1.82, 3.57], [7.68, 1.95, 10.25], [4.85, 2.12, 0.16], [0.99, 10.09, 5.35], [1.32, 5.07, 10.38], [9.38, 9.65, 10.18], [0.99, 6.37, 3.59], [10.41, 1.06, 1.16], [6.58, 3.97, 5.1], [9.9, 4.99, 1.66], [7.25, 5.64, 2.48], [1.01, 4.83, 7.58], [1.96, 8.13, 0.61], [3.71, 9.88, 10.35], [2.15, 10.13, 2.2], [9.0, 5.39, 9.5], [4.29, 4.85, 0.4], [5.75, 0.95, 4.8], [3.24, 6.64, 8.84], [0.84, 7.89, 8.56], [2.03, 4.28, 2.27], [4.49, 1.18, 8.21], [8.55, 8.76, 6.59], [7.83, 0.55, 2.44], [10.28, 2.89, 9.77], [2.94, 9.49, 7.27], [6.16, 2.79, 2.51], [2.07, 2.07, 8.24], [3.56, 9.34, 4.41], [4.64, 4.8, 3.17], [3.74, 6.71, 5.16], [5.16, 10.33, 2.1], [6.17, 3.81, 8.36], [1.35, 4.31, 5.09], [7.43, 7.88, 1.45], [10.09, 9.69, 2.93], [9.11, 2.75, 2.4], [3.51, 2.1, 3.26], [0.37, 7.64, 5.82], [6.36, 6.79, 4.87], [6.53, 5.95, 10.43], [9.83, 0.3, 7.81], [8.35, 3.04, 7.36], [1.47, 10.37, 9.35], [8.8, 0.75, 4.73], [5.55, 8.82, 6.16], [0.47, 2.28, 6.37], [7.51, 9.05, 4.16], [6.75, 0.77, 7.2], [3.93, 4.1, 5.45]]}}, "density": {"method": "The volume that VASP's r²SCAN+rVV10 gave after the learned potential's quench.", "known_error": "It was 4% from the measured density (root mean square) in 45 oxide glasses and dense films.", "g_per_cm3": 8.09}, "thermal_conductivity": {"method": "Calculated by the harmonic theory of Allen and Feldman, in r²SCAN+rVV10 without spin, by our plane-wave PAW DFT code. That relaxed the cell's atoms again at its volume, to 0.003 eV/Å, and found its force constants by perturbation theory, at 500 eV and Γ. They were interpolated to 4×4×4 wavevectors, with the long-ranged forces of the Born charges. A mode's diffusivity sums its couplings to the others by the heat flux, and we gave that sum's delta function a Gaussian's standard deviation of 1.2 meV, which is four spacings of the lower half of the modes. The modes have Bose–Einstein statistics, and the structure is frozen at every temperature. Anharmonicity, the long free paths of sound waves, any electrons' heat and a film's interfaces are left out.", "known_error": "It usually reads low, and it failed its check on films. For about 55 bulk oxide glasses at room temperature, it gave a median 0.8 of the measured value, and 0.65 to 1.1 for eight in ten. About a quarter of those were measured as diffusivities, which we multiplied by our own heat capacities. For 19 oxide and nitride films the median was 0.8 too, but that range was 0.5 to 1.6, and it predicted the changes between one laboratory's films no better than assuming none. In–Zn and In–Ga–Zn oxides read 0.45 to 0.75, and no oxide of Hf or Zr could be checked. Other temperatures are nearly unchecked, and the cold values can be much lower still, as Si₃N₄'s was at 100 K.", "at_300_k_w_per_m_k": 0.905, "along_x_y_and_z_at_300_k_w_per_m_k": [0.936, 0.898, 0.88], "by_temperature_w_per_m_k": {"100 K": 0.403, "150 K": 0.583, "200 K": 0.725, "250 K": 0.829, "300 K": 0.905, "400 K": 1.0, "500 K": 1.05, "600 K": 1.09}}, "dielectric_response": {"method": "Perturbation theory in r²SCAN+rVV10 by our DFT code, on a shifted 2×2×2 mesh, with the ions' part from the harmonic modes at Γ. One soft mode can dominate that part in a cell.", "known_error": "These weren't themselves checked against measurements. In 356 oxide cells both constants were a median 2% above those of a method in VASP, whose static constant erred by about 25% against measured oxides. That one was 1.6 to 1.8 times too high for five of nine films with much La or Zr, and only 0.4 to 0.6 of the four highest measured constants, those of Nb₂O₅, SrTa₂O₆, LaLuO₃ and a bismuth borate.", "electronic_dielectric_constant": 4.04, "static_dielectric_constant": 19.8, "mean_born_charges_e": {"Al": 3.03, "Hf": 4.86, "Mg": 2.15, "O": -2.34}}, "run_times": ["r²SCAN+rVV10 relaxation, perturbation theory with a field and Allen–Feldman sums in our DFT code (100 atoms): 885 s on 16 vCPUs (AMD EPYC)."]}